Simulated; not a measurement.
{"formula": "MgZr2Pd3", "space_group": "P4/mmm", "property": "optical response and colour of a metal", "method": {"name": "r²SCAN", "program": "dft", "known_error": "In our tests on 21 metals, its reflectance near 633 nm missed the measured one by 4 percentage points in the median, but by 19 to 28 in copper, TiN and AuAl₂, and in an earlier test by 38 in VN."}, "notes": ["The spectrum is that of independent particles, without local fields or spin–orbit coupling. The free electrons' damping isn't calculated, but taken as 0.1 eV. The transitions between bands are smeared by 0.1 eV, and their lifetimes, which would smooth peaks and dips, are left out.", "A reflectance is a flat surface's at normal incidence, and the colour is that of its mirror reflection in daylight. They and ε are means over polarisations. The film is free-standing and has that mean ε, and the sunlight is AM1.5G. The sphere is far smaller than the wavelength, and a value for a range is a mean over photon energy. The dip is the lowest clear local minimum from 390 to 750 nm, and its place is only rough.", "The lowest plasmon is taken as the first energy at which ε₁ rises through zero with an ε₂ under 2, or under 5 if that zero is sharp. The strongest peak of energy loss can lie far higher. Over 8 eV ε₁ often grazes zero, so the plasmon can be many eV wide, and another zero could have counted. Its energy hasn't been tested against measurement."], "structure": {"cell": {"a": 3.261, "c": 10.029}, "sites": [["Mg", "1a", 0, 0, 0], ["Zr", "2g", 0, 0, 0.3252], ["Pd", "1d", 0.5, 0.5, 0.5], ["Pd", "2h", 0.5, 0.5, 0.1591]], "relaxed_in": "r²SCAN", "starting_structure": "a calculated one from the Alexandria database"}, "values": {"unscreened_plasma_energy_of_free_electrons_eV": 5.09, "least_unscreened_plasma_energy_over_polarisations_eV": 4.01, "polarisation_of_plasmon_and_onset": "across c", "lowest_plasmon_eV": 11.86, "interband_onset_eV": null, "reflectance_percent": {"450 nm": 34, "550 nm": 52, "633 nm": 64, "650 nm": 66}, "permittivity_at_633_nm": {"ε1": -7.0, "ε2": 9.6}, "dip_in_reflectance": {"wavelength_nm": 420, "reflectance_percent": 30}, "interband_ε2": {"0.5 eV": 116, "0.75 eV": 47, "1 eV": 29, "1.25 eV": 22, "1.5 eV": 15, "2 eV": 9.2, "3 eV": 6.8, "5 eV": 11}, "plasmonic_quality_−ε1/ε2_at_633_nm": 0.72, "colour_CIELAB": {"L*": 78, "a*": 3, "b*": 21, "C*": 21}, "sunlight_absorbed_by_an_opaque_piece_percent": 35, "daylight_through_a_10_nm_film_percent": 44, "width_of_hyperbolic_range_eV": 0.0, "absorption_of_a_small_sphere_in_water_um2_per_um3": {"400 to 700 nm": 27, "700 to 1350 nm": 4.5}, "mean_interband_ε2_from_800_to_2500_nm": 39}, "ground_state": {"method": "r²SCAN", "program": "dft", "energy_above_hull_meV_per_atom": 54, "magnetic_order": "none"}, "notes_on_the_results": {"notes": ["The free electrons' plasma energy is 5.09 eV (5.6 across c and 4.0 along c). The plasmon is given for light polarised across c, where the crystal conducts best. That polarisation's ε₁ first rises through zero at 2.76 eV, but with an ε₂ of 7.5 that is too damped to count as a plasmon. The lowest zero that is sharp, or has little loss, is the plasmon at 11.86 eV.", "Up to 8 eV, the mean ε₂ of the transitions between bands has a local peak of 12 at 4.4 eV. For light polarised across c, the ε₂ of the transitions between bands is already over 1 at 0.3 eV, the lowest energy that is looked at, so no onset is given. A clear window, in which it stays under 1 just above the plasmon, is looked for only where the plasmon lies under 5 eV.", "At 633 nm, by axis, ε is −6.2 + 12i across c and −8.6 + 4.6i along c. Depending on the polarisation, it reflects 58% across c and 75% along c, a contrast of 17 points.", "Between 0.5 and 5 eV, a small sphere of it in water absorbs with its most prominent peak at 2.54 eV, where its cross-section for each volume is 35 μm² per μm³ and ε is −0.60 + 5.3i for the polarisation that absorbs most. By 5 eV that cross-section has risen further, to 47. The sphere's plasmon needs ε₁ near −3.5 and a small ε₂.", "From 4.50 eV to 5.05 eV, ε₁ is negative for one polarisation and positive for another, and that is the widest of several such stretches. But to count as hyperbolic it has to be larger in size than ε₂ in both, and no such range is 0.05 eV wide. Within that stretch it comes nearest at 4.80 eV, where ε is −1.6 + 10i across c and 2.3 + 11i along c."]}, "run_times": {"this_property": ["r²SCAN single point with independent-particle optics (6 atoms, 588 k-points, 147-point k-mesh for the optics, 103 bands, k·p interpolation between the k-points): 90 s on 4 vCPUs (Intel Xeon)."]}}